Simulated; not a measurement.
{"formula": "Zn2SnSiN4", "space_group": "Pmn2_1", "property": "point defect", "of": {"defect": "P on Si's site"}, "method": {"name": "HSE06 supercell at one k-point, with the atoms held where r²SCAN left them after a search in PBEsol, and corrected for its size", "program": "VASP 6.6.1, with our DFT code for the band gap and the permittivities, and pydefect 0.10.1 for the correction"}, "notes": ["Charges from +1 to −1 were calculated, in a supercell of 64 atoms whose images lie 10.0 Å apart. There, at one mean-value k-point, away from Γ, VASP relaxed nine defect structures with PBEsol, and then, with r²SCAN, the best at each charge that the defect held. A relaxation stops, often at its first step in the second functional, once it is predicted to gain under 4 meV more in the first or 8 meV in the second, and that gain is counted. One that runs out of steps may have up to 50 meV left. The size correction (after Kumagai and Oba) uses a static permittivity of 9.6 to 11.1 by axis.", "Only the nearest neighbours are listed, so longer bonds may be left out.", "The remaining notes are on the crystal's structure and ground state.", "The gap in r²SCAN is typically 20 to 30% too narrow, by our tests."], "caution": "Some of these results are doubtful; see the notes after them.", "values": {"host_band_gap_eV": 2.55, "stable_charges": [1, 0], "transition_levels": [{"charges": "+1/0", "above_valence_band_eV": 2.52, "below_conduction_band_eV": 0.03, "kind": "shallow donor"}]}, "structure": {"cell": {"a": 6.348, "b": 5.623, "c": 5.256}, "sites": [["Zn", "4b", 0.2486, 0.1654, 0], ["Sn", "2a", 0, 0.347, 0.5001], ["Si", "2a", 0, 0.6733, 0.0013], ["N", "2a", 0, 0.3771, 0.8934], ["N", "2a", 0, 0.6765, 0.3331], ["N", "4b", 0.2246, 0.8224, 0.8881]], "relaxed_in": "r²SCAN", "starting_structure": "a calculated one from the Alexandria database"}, "ground_state": {"method": "r²SCAN", "program": "our DFT code", "energy_above_hull_meV_per_atom": 21, "magnetic_order": "none"}, "notes_on_the_results": {"notes": ["VASP then ran HSE06 on two of the defect's structures and on the perfect cell, with the atoms held. Those are the states that were stable in r²SCAN or might become so, and the hybrid hasn't tested any other charge. The valence-band top is the perfect cell's highest level, moved by r²SCAN's step from its k-point to the true top, and the gap of 2.6 eV is HSE06's by our DFT code. These values leave out spin–orbit coupling, which hardly changes the ground state's gap.", "As the Fermi level rises through the gap, the defect's charge goes from +1 to 0. (+1/0) is shallow: no deeper state of its electron was found, and a hydrogen-like model with a calculated band mass of 0.23 free-electron masses binds it by roughly 0.029 eV. No negative state was found to be stable in the gap.", "Counting from the valence-band top, the study from r²SCAN's energies, in the same gap, has (+1/0) shallow, about 0.029 eV from the conduction-band bottom by a hydrogen-like model.", "At a charge of +1, it has 4 N at 1.67 Å, where Si had 4 N at 1.75 Å.", "In HSE06 some of the charge is in a band at a charge of 0, so that state is left out.", "At a charge of −1 the extra electrons spread widely from each of the search's usual starting structures that settled in PBEsol, whose conduction band lies too low. So three distorted starting structures were relaxed again at a k-point where that band lies 0.55 eV higher. The lowest structure that kept those electrons localised was relaxed in r²SCAN at the usual k-point, and kept them there too.", "These further numbers aren't settled. A state at a charge of 0 isn't counted, since some of the charge is in a band. If it is counted, then by HSE06's own states, at +1 and 0, (+1/0) lies 0.52 eV inside the conduction band. The energy of so spread an electron depends on the cell. At its one k-point, the perfect crystal's lowest empty level lies 1.01 eV above the conduction-band bottom, and the electron gains up to 0.17 eV by exchange with itself.", "A shallow level's depth isn't the hybrid's own, since the model takes its mass and permittivity from the study in r²SCAN. HSE06 often makes so wide a gap too narrow, by a few tenths of an eV or, in the widest, by over 2 eV, so levels may lie further from one edge or both than is given, and one just inside the true gap may be missed."], "on_the_method": {"known_error": "Twenty donors' levels were 0.13 eV from measured ones on average, but the eight deeper than 0.1 eV were 0.3 off and the worst 1.2."}}, "run_times": {"this_property": ["Our DFT code, r²SCAN single point (16 atoms, 48 k-points): 18 s on 4 vCPUs (Intel Xeon Platinum 8124M).", "Our DFT code, HSE06 single point (16 atoms, 54 k-points): 41 s on 16 vCPUs (AMD EPYC).", "Our DFT code, r²SCAN single point with band energies (16 atoms, 108 k-points, bands at 4 k-points): 18 s on 4 vCPUs (AMD EPYC).", "Our DFT code, r²SCAN DFPT Γ-point phonons, permittivity and Born charges with their ground state (16 atoms, 96 k-points, further k-points of its own for the field's response): 69 s on 16 vCPUs (AMD EPYC).", "pydefect, finite-size charge corrections, 13 runs: 2 s each on 4 vCPUs, summing to 26 s.", "Its runs, timed or not, include those on the perfect crystal, and the semilocal search for the defect's structures."]}}